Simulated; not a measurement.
{"formula": "LaNiIr2", "space_group": "R-3m", "property": "plasma frequency and Fermi velocity", "method": {"name": "r²SCAN", "program": "The DFT code and BoltzTraP2 26.3.1", "known_error": "In our tests on 28 metals, its plasma frequencies missed the measured ones by 13% in the median and were mostly too high, most of all in the magnets Fe and FeSn, at 1.7 and 2.6 times the measured."}, "notes": ["BoltzTraP2 interpolated the bands from 132 irreducible k-points. The sums over the Fermi surface are at 300 K, without spin–orbit coupling. The plasma frequency is Drude's, unscreened. All electrons are taken to have one mean free path λ, which isn't calculated. Correlations that make electrons heavier are left out."], "structure": {"cell": {"a": 5.355, "c": 25.125}, "sites": [["La", "3a", 0, 0, 0], ["La", "6c", 0, 0, 0.1401], ["Ni", "3b", 0, 0, 0.5], ["Ni", "6c", 0, 0, 0.3326], ["Ir", "18h", 0.1663, 0.8337, 0.4128]], "relaxed_in": "r²SCAN", "starting_structure": "a calculated one from the Alexandria database"}, "values": {"plasma_frequency_eV": 2.83, "rms_fermi_velocity_1e5_m_per_s": 2.82, "resistivity_times_mean_free_path_1e-16_ohm_m2": 18.5, "lowest_plasma_frequency_eV": 2.54, "highest_plasma_frequency_eV": 2.97, "resistivity_times_mean_free_path_along_best_axis_1e-16_ohm_m2": 16.9, "resistivity_times_mean_free_path_along_worst_axis_1e-16_ohm_m2": 23.0}, "ground_state": {"method": "r²SCAN", "program": "dft", "energy_above_hull_meV_per_atom": 10, "magnetic_order": "none"}, "notes_on_the_results": {"notes": ["The plasma frequency is 2.97 eV in the ab plane and 2.54 along c, with a root mean square of 2.83. On their own k-mesh, these sums have 0.67 states per eV and atom at the Fermi level.", "The resistivity times λ is 16.9 × 10⁻¹⁶ Ω m² in the ab plane and 23.0 along c, with a harmonic mean of 18.5."]}, "run_times": {"this_property": ["r²SCAN single point with band energies (12 atoms, 256 k-points, bands at 48 k-points): 25 s on 4 vCPUs (AMD EPYC).", "r²SCAN single point with band energies, 2 runs (12 atoms, 256 k-points): 18 s (bands at 132 k-points) and 29 s (bands at 320 k-points) on 16 vCPUs (AMD EPYC).", "BoltzTraP2, band interpolation and Boltzmann transport, 2 runs (12 atoms, 9 bands): 3 s (132 irreducible k-points) and 4 s (48 irreducible k-points) on 4 vCPUs (AMD EPYC).", "Together these used 15 vCPU-minutes."]}}